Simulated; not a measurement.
{"formula": "LaTa3O9", "space_group": "Pnma", "property": "point defect", "of": {"defect": "Mg on La's site"}, "method": {"name": "HSE06 supercell at one k-point, with the atoms held where r²SCAN left them after a search in PBEsol, and corrected for its size", "program": "VASP 6.6.1, with our DFT code for the band gap and the permittivities, and pydefect 0.10.1 for the correction", "known_error": "Only two deep acceptors' levels were checked, which were 0.06 and 0.13 eV deeper than measured; it binds localised holes less deeply than our study in r²SCAN, by up to 2 eV in the widest gaps."}, "notes": ["Charges from +3 to −1 were calculated, in a supercell of 104 atoms whose images lie 10.1 Å apart. There, at one mean-value k-point, away from Γ, VASP relaxed 14 defect structures with PBEsol, and then, with r²SCAN, the best at each charge that the defect held. A relaxation stops, often at its first step in the second functional, once it is predicted to gain under 4 meV more in the first or 8 meV in the second, and that gain is counted. One that runs out of steps may have up to 50 meV left. The size correction (after Kumagai and Oba) uses a static permittivity taken as 30 to over 200 by axis. In our DFT code's perturbation theory with r²SCAN a polar vibration is too near zero in frequency to fix the permittivity, and that vibration is taken as real and very soft.", "This Mg has no valence electron left to give once the defect's charge is −1, so at +1 the further holes are on the host's atoms. Only the nearest neighbours are listed, so longer bonds may be left out.", "In such a compound of Ta, HSE06's gap may be too wide as well as too narrow, and the levels' depths err with it.", "The remaining notes are on the crystal's structure and ground state.", "In a wide-gap oxide of Ti, V, Nb, Ta, Mo or W, the gap in r²SCAN is typically 0 to 15% below the measured edge of absorption, by our tests."], "caution": "Some of these results are doubtful; see the notes after them.", "values": {"host_band_gap_eV": 4.29, "stable_charges": null, "transition_levels": [{"charges": "+1/-1", "above_valence_band_eV": null, "below_conduction_band_eV": null}]}, "structure": {"cell": {"a": 6.589, "b": 7.685, "c": 12.528}, "sites": [["La", "4c", 0.0486, 0.25, 0.5231], ["Ta", "4a", 0, 0, 0], ["Ta", "8d", 0.2188, 0.0022, 0.2836], ["O", "4c", 0.1918, 0.25, 0.3186], ["O", "4c", 0.2938, 0.25, 0.7959], ["O", "4c", 0.4364, 0.25, 0.5204], ["O", "8d", 0.0271, 0.0327, 0.1565], ["O", "8d", 0.0899, 0.017, 0.6657], ["O", "8d", 0.2165, 0.5278, 0.4568]], "relaxed_in": "r²SCAN", "starting_structure": "a measured one from the Crystallography Open Database"}, "ground_state": {"method": "r²SCAN", "program": "our DFT code", "energy_above_hull_meV_per_atom": 0, "magnetic_order": "none"}, "notes_on_the_results": {"notes": ["VASP then ran HSE06 on three of the defect's structures and on the perfect cell, with the atoms held. Those are the states that were stable in r²SCAN or might become so, and the hybrid hasn't tested any other charge. The valence-band top is the perfect cell's highest level, moved by r²SCAN's step from its k-point to the true top, and the gap of 4.3 eV is HSE06's by our DFT code. These values leave out spin–orbit coupling, which narrows the ground state's gap by 0.03 eV.", "The study in r²SCAN has these doubts. A hole traps itself beside it by 0.66 eV, and in the perfect crystal by 0.54 eV, so the defect hardly binds it, and the energy and levels at a charge of 0 aren't counted. The hybrid ran only on its structures, so a level beside a charge of 0 isn't settled here either.", "As the Fermi level rises through the gap, the defect's charge seems to go from +1 to −1. (+1/−1) isn't settled, and came out 0.73 eV above the valence-band top and 3.56 eV below the conduction-band bottom. It takes more than one electron at once (negative U), and there the charge 0 lies 0.19 eV higher.", "Counting from the valence-band top, the study from r²SCAN's energies, in the same gap, has (+1/0) at 0.66 eV; (0/−1) at 0.66 eV. That study's energy at a charge of 0 isn't plain r²SCAN's, whose self-interaction tends to spread a carrier. The trapped hole's energy is taken from its orbital, as calculated in the same structure without that carrier. Not all of that study's levels are settled.", "At a charge of −1, it has 5 O at 2.09 to 2.22 Å, where La had 9 O at 2.46 to 2.82 Å (of which 4 O are now 3.02 to 3.63 Å away), and lies 0.8 Å off the site. At a charge of +1, it has 5 O at 2.01 to 2.36 Å, where La had 9 O at 2.46 to 2.82 Å (of which 4 O are now 2.86 to 3.28 Å away), and lies 0.6 Å off the site, and one O atom has moved 1.1 Å towards the defect's site, and two O have formed a bond of 1.46 Å.", "At a charge of +1, HSE06 leaves a force of 0.7 eV/Å, net of any in the perfect cell, on an atom, so that state might gain up to some tenths of an eV by relaxing. With self-interaction taken out, the study in r²SCAN traps a hole 0.66 eV from the valence-band top, at a charge of 0. Methods can differ by half an eV or more on such a carrier, even on one structure.", "Another form of this crystal is 4 meV per atom lower, so this one may be unstable to a distortion that this supercell can't hold."]}, "run_times": {"this_property": ["Our DFT code, r²SCAN single point (52 atoms, 18 k-points): 13 s on 16 vCPUs (AMD EPYC).", "Our DFT code, HSE06 single point (52 atoms, 8 k-points): 3.9 min on 16 vCPUs (AMD EPYC).", "Our DFT code, r²SCAN single point with band energies (52 atoms, 32 k-points, bands at 4 k-points): 14 s on 16 vCPUs (AMD EPYC).", "Our DFT code, r²SCAN DFPT Γ-point phonons, permittivity and Born charges with their ground state (52 atoms, 18 k-points, further k-points of its own for the field's response): 5.3 min on 16 vCPUs (AMD EPYC).", "Our DFT code, r²SCAN DFPT Γ-point phonons with their ground state (52 atoms, 72 k-points): 11 min on 16 vCPUs (AMD EPYC).", "pydefect, finite-size charge corrections, 27 runs: 2 to 5 s each on 4 vCPUs, summing to 95 s.", "Its runs, timed or not, include those on the perfect crystal, and the semilocal search for the defect's structures."]}}